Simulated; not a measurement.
{"formula": "LiTiS2", "space_group": "P-3m1", "property": "magnetic ordering temperature, exchange couplings and magnons", "method": {"name": "r²SCAN linear response, with a classical Monte Carlo", "program": "The DFT code and UppASD 6.0.2"}, "notes": ["The spins are turned slightly, with all the electrons free to relax, and the energy is mapped on E = −Σ J e·e over pairs of unit vectors, so a positive J favours parallel spins.", "The Curie–Weiss temperature is much rougher than an ordering temperature, and can have the wrong sign where couplings compete.", "A coupling's neighbours are the number of such pairs that an atom of its first site has, on average.", "The remaining notes are on the crystal's structure and ground state.", "Without a U, r²SCAN can turn an insulating sulfide or selenide with moments into a metal, as r²SCAN did GaV₄S₈ in our tests, though most such metals had no gap in HSE06 either.", "r²SCAN can give a metal moments that are too large, or that the real one lacks, and can choose the wrong order."], "caution": "Some of these results are doubtful; see the notes after them.", "structure": {"cell": {"a": 3.479, "c": 6.158}, "sites": [["Li", "1a", 0, 0, 0], ["Ti", "1b", 0, 0, 0.5], ["S", "2d", "1/3", "2/3", 0.2647]], "relaxed_in": "r²SCAN", "starting_structure": "a measured one from the Crystallography Open Database"}, "values": {"curie_temperature_K": 115, "mean_field_temperature_K": 275, "curie_weiss_temperature_K": 275, "model_keeps_the_order": true, "magnon_bandwidth_meV": 450, "mean_spins_with_what_they_induce_μB": {"Ti": 0.89}, "chief_couplings": [{"pair": "Ti–Ti", "distance_Å": 3.48, "neighbours": 6, "J_meV": 17.4}, {"pair": "Ti–Ti", "distance_Å": 6.03, "neighbours": 6, "J_meV": -7.7}, {"pair": "Ti–Ti", "distance_Å": 6.96, "neighbours": 6, "J_meV": 1.9}, {"pair": "Ti–Ti", "distance_Å": 8.62, "neighbours": 12, "J_meV": -0.4}, {"pair": "Ti–Ti", "distance_Å": 10.44, "neighbours": 6, "J_meV": -3.8}, {"pair": "Ti–Ti", "distance_Å": 12.55, "neighbours": 12, "J_meV": 1.9}, {"pair": "Ti–Ti", "distance_Å": 15.94, "neighbours": 12, "J_meV": 1.0}]}, "ground_state": {"method": "r²SCAN", "program": "dft", "energy_above_hull_meV_per_atom": 0, "magnetic_order": "ferromagnetic", "kind_of_order_is_decided_in_this_method": false}, "notes_on_the_results": {"notes": ["In this calculation it is a metal.", "All of one atom's couplings add up to: Ti +71.1 meV. The model fades them out between 12 and 24 Å, and each sum is of the faded ones, though the chief couplings are given whole.", "In the model this order is stable against every small turn, so no spiral, canting or other order lies lower. But the DFT code, with all the couplings that its k-mesh gives and none faded out, warned that the order is unstable. So it is doubtful that the order holds, though the model keeps it.", "Moments this small change their size as they turn, which the model leaves out, so the temperatures may be wrong by a factor of two or more. Couplings that oppose this order cancel 58% of those that favour it. The Monte Carlo's figure is sensitive to errors in that share.", "The magnons are from linear spin-wave theory without anisotropy, and the stiffness D of ħω = Dq² is 176 meV Å², the geometric mean of three principal values that run from 73 to 270. That is an exchange stiffness A of 0.97 pJ/m. But the long waves depend too much on distant couplings for that to be given as a value. The higher magnons would be broadened by the electrons' spin flips. The model holds these small moments at a fixed size, so its magnons may be far off.", "The response is on a k-mesh of 1,536 points, with a smearing of 0.1 eV.", "A metal's distant couplings converge slowly. In our test on 142 metals of up to 16 atoms, by the force theorem, a k-mesh 1.5 times as fine, with the couplings faded out by 36 Å, changed the mean-field temperature by a median 1%. It changed those stiffnesses and magnon speeds that we would give as values by a median 3%, and one in ten by over 14%, and it reversed the order's stability against small turns in 9 of the metals.", "The remaining notes are on the crystal's structure and ground state.", "The magnetic order is undecided, since the lowest states are too close to rank with confidence."]}, "run_times": {"this_property": ["r²SCAN single point (4 atoms, 288 k-points, spin-polarised, light settings): 6 s on 4 vCPUs (AMD EPYC).", "r²SCAN single point with exchange couplings (4 atoms, 1,536 k-points, spin-polarised): 7.5 min on 4 vCPUs (Intel Xeon).", "UppASD, classical Heisenberg Monte Carlo temperature scan with the model's ground state and spin waves (1 spin and 438 couplings per cell, supercells of some thousands of spins): 12 min on 2 vCPUs (AMD EPYC).", "Together these used 55 vCPU-minutes."]}}